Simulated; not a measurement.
{"formula": "Sc2MgTi", "space_group": "P4/mmm", "property": "magnetic moments under pressure", "method": {"name": "r²SCAN, from cells of slightly less and more volume with the shape and atoms relaxed, at 0 K", "program": "dft", "known_error": "In our tests of r²SCAN on three strongly magnetic metals, the net moment's fall with pressure was within 12% of the measured one in two of them, but three times too small in YFe₂, and in 29 crystals whose d ln m/d ln V was 1 or more, another meta-GGA found no magnetic order in half, and typically differed by a factor of two in the rest."}, "caution": "The crystal's structure or ground state is in some doubt; see the notes after the results.", "values": {"log_moment_slope_with_log_volume": 1.31, "hydrostatic_bulk_modulus_GPa": 57.6}, "structure": {"cell": {"a": 3.258, "c": 8.449}, "sites": [["Sc", "2g", 0, 0, 0.2688], ["Mg", "1c", 0.5, 0.5, 0], ["Ti", "1d", 0.5, 0.5, 0.5]], "relaxed_in": "r²SCAN", "starting_structure": "a calculated one from the Alexandria database"}, "ground_state": {"method": "r²SCAN", "program": "dft", "energy_above_hull_meV_per_atom": 15, "magnetic_order": "antiferromagnetic"}, "notes_on_the_results": {"notes": ["With 2% less and more volume (steps of 0.02 in ln V), and the shape and atoms relaxed, in the same magnetic order, the pressure changes by +1.19 and −1.11 GPa, which is a bulk modulus of 57.6 GPa. Each 1% of volume changes a by 0.34% and c by 0.32%.", "The integral of the spin density's size, which is 0.47 μB per atom, changes by −2.63% when squeezed and by +2.62% when stretched, so d ln m/d ln V is 1.31.", "The remaining notes are on the crystal's structure and ground state.", "Only some starts reach its moments, and DFT often gives such a metal moments that the real one lacks, so this one's may not be real."]}, "run_times": {"this_property": ["r²SCAN relaxation in a fixed cell, 5 runs (8 atoms, 486 k-points, spin-polarised): from 13 s (1 step) to 32 s (3 steps) on 16 vCPUs (Intel Xeon), summing to 1.9 min."]}}